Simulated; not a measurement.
{"formula": "La2IrGa3", "space_group": "Cm", "property": "Bader charges", "method": {"name": "r²SCAN, with Bader's analysis of the density", "program": "our DFT code", "known_error": "In our tests on over 100 crystals, our DFT code's and VASP's mean charges of an element differed by 0.01 e in the median, and by about 0.3 e at most, in perchlorates, where our DFT code's match a calculation with all the electrons."}, "notes": ["Sites are numbered by element in the order of the structure's list, and are given only where an element's atoms differ by 0.05 e or more.", "A Bader charge is not an oxidation state: in a salt it's usually smaller, and in an alloy it also counts how the atoms share the space.", "Our own script averages the atoms' charges, and gives any maximum of the density on a bond between two like atoms of a non-metal or metalloid to those atoms.", "Electrons between the atoms, as in an electride, count as an atom's unless the density has a maximum there.", "The values leave out spin–orbit coupling."], "structure": {"cell": {"a": 11.335, "b": 4.238, "c": 7.364, "beta": 130.23}, "sites": [["La", "2a", 0, 0, 0], ["La", "2a", 0.1171, 0, 0.6005], ["Ir", "2a", 0.4077, 0, 0.62], ["Ga", "2a", 0.3625, 0, 0.2135], ["Ga", "2a", 0.7012, 0, -0.0107], ["Ga", "2a", 0.7585, 0, 0.4107]], "relaxed_in": "r²SCAN", "starting_structure": "a calculated one from the Alexandria database"}, "values": {"mean_charges_e": {"La": 1.43, "Ir": -1.65, "Ga": -0.4}, "charges_of_unlike_sites_e": {"Ga1": -0.47, "Ga2": -0.6, "Ga3": -0.13}, "mean_basin_volumes_Å3": {"La": 23.0, "Ir": 26.8, "Ga": 20.8}}, "ground_state": {"method": "r²SCAN", "program": "our DFT code", "energy_above_hull_meV_per_atom": 69, "magnetic_order": "none"}, "run_times": {"this_property": ["Our DFT code, r²SCAN single point with Bader charges (6 atoms, 672 k-points): 68 s on 4 vCPUs (AMD EPYC)."]}}